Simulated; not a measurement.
{"title": "Ge₂H₆(g) → GeH₃* + GeH₃*, at the two atoms of one dimer (bare Si and bare Ge) on otherwise H-covered Si(001)-2×1", "sort": "dissociative adsorption", "process": "epitaxy on Si from the vapour, or its doping, pretreatment or contamination", "equation": "Ge₂H₆(g) → GeH₃* + GeH₃*", "surface": "H-covered Si(001)-2×1: rows of dimers, eight to a cell. Each dangling bond bears H, except at the reacting site. The site is the two atoms of one dimer (Si and Ge), which are bare. What it costs to uncover a site isn't counted. In the equation, * marks a group on the surface.", "molecules": ["digermane"], "series": [{"series": "dissociative adsorption, as the site's atoms change (reaction: Ge₂H₆(g) → GeH₃* + GeH₃*; crystal: Si; face: (001)-2×1; cover of the other sites: H; site: the two atoms of one dimer)", "what_changes": "the site's atoms", "here": "at the two atoms of one dimer (bare Si and bare Ge)"}, {"series": "dissociative adsorption, as the reaction changes (crystal: Si; face: (001)-2×1; cover of the other sites: H; at the two atoms of one dimer (bare Si and bare Ge))", "what_changes": "the reaction", "here": "Ge₂H₆(g) → GeH₃* + GeH₃*"}, {"series": "dissociative adsorption, as the crystal changes (reaction: Ge₂H₆(g) → GeH₃* + GeH₃*; face: (001)-2×1; cover of the other sites: H; strain: that of growth on Si; at the two atoms of one dimer (bare Si and bare Ge))", "what_changes": "the crystal", "here": "Si"}, {"series": "dissociative adsorption, as the face changes (reaction: Ge₂H₆(g) → GeH₃* + GeH₃*; crystal: Si; cover of the other sites: H; site's atoms: Si and Ge)", "what_changes": "the face", "here": "(001)-2×1, at the two atoms of one dimer (bare Si and bare Ge)"}, {"series": "dissociative adsorption, as the site changes (reaction: Ge₂H₆(g) → GeH₃* + GeH₃*; crystal: Si; face: (001)-2×1; cover of the other sites: H; site's atoms: Si and Ge)", "what_changes": "the site", "here": "at the two atoms of one dimer (bare Si and bare Ge)"}], "method": {"slab": "The slab has 7 atomic layers, and was built at the bulk's r²SCAN+rVV10 lattice constants. Its lowest two layers are held, as is the underside's ending of H. The top's reconstruction and cover were chosen, and weren't tested against others. For this record DFT relaxed all but the 64 held atoms of the slab's 158 (GeSi₁₁₁H₄₆), in a periodic cell of 15.37 by 15.37 Å at 90° (2.36 nm²) that is 27.5 Å high.", "dft": "Plane-wave PAW DFT in our DFT code, with a cutoff of 510 eV (around which the plane waves fade out), the single k-point (0.25, 0.25), Gaussian smearing of 0.02 eV and a dipole correction. Each gas is one molecule in a box, at the same cutoff. Structures were converged on r²SCAN+rVV10's own forces, to 0.03 eV/Å unless a doubt says otherwise, by our optimiser, in which a learned potential only chooses the next point. Each energy is then a single point with a search for lower electronic states, magnetic ones included. The values in HSE06-D3(BJ), rev-vdW-DF2, RPBE and ωB97M-V are such single points on r²SCAN+rVV10's structures, and not those methods' own minima or saddles. RPBE has no dispersion term, so can put a state that dispersion binds, as it does a large adsorbed molecule, far too high.", "search": "Paths were searched with the potential PET-MAD (PET-MAD-S 1.6, learned from r²SCAN without spin), with D3(BJ) added. From 2 choices of reacting atoms it relaxed 100 poses with the bonds half made, tried to climb from 15 of them to saddles, and drove the bonds from 10 other starts, and found 8 paths, repeats included. The choices were of these sorts: GeH₃ goes to the Si atom and GeH₃ to the Ge atom; GeH₃ goes to the Ge atom and GeH₃ to the Si atom. 2 of the lowest paths were then tried in DFT. The record gives one that runs downhill from the gas if there is one, and otherwise the lowest, preferring those without side reactions. Each saddle has a negative curvature in DFT, and was followed down on both sides. A lower path, or another reaction altogether, may exist. Any barrier between the gas and the path's start wasn't searched for in DFT.", "zero_point_terms": "They are harmonic, from the vibrations of 14 atoms at and around the reacting bonds, with all the others held. Each is for r²SCAN+rVV10's own states, and needn't suit a method whose value is between others.", "warnings": "The optimiser's points go through the program's interface for dynamics, which can warn of a trajectory's energy whenever the search jumps to an unrelated structure. A real change of electronic state at a given structure shows against its single point, and is then listed as a doubt."}, "known_errors": ["This sort of step missed our check against measurements. Against 3 measured activation energies of hydrides' and HCl's sticking on Si(001) and Ge(001), with zero-point terms added and the lowest of our mechanisms for each, r²SCAN+rVV10 was off by 0.33 eV on average (98% of their mean size), and too low in each. On the same structures the error was 0.26 eV (77%) in HSE06-D3(BJ), 0.21 eV (62%) in rev-vdW-DF2, 0.19 eV (57%) in RPBE. An apparent activation energy of sticking is only a rough measure of the saddle's energy from the gas.", "In 94 random steps of this kind, a second search with two to four times the tries found a path more than 0.1 eV lower, or one with no barrier, in 6, where barriers averaged 1.0 eV. Six slower ones hadn't ended, and neither search can find a mechanism that wasn't among its routes.", "On our structures, mostly of non-metals, VASP's single points repeated 133 of r²SCAN+rVV10's barriers to 0.008 eV on average (1% of their mean size), and 159 reaction energies to 0.012 eV (1%). A finer k-mesh moved such values by under 0.01 eV on average (under 1%), and by 0.17 eV at most.", "Energies are electronic ones, extrapolated to no smearing, with no zero-point, thermal or entropy terms and no spin–orbit coupling. They hold for this slab and coverage, and the slab's size wasn't varied for this case."], "doubts": ["Some of these results are doubtful; see the notes after them."], "reacting_bonds": {"site_and_mechanism": "GeH₃ goes to the Si atom and GeH₃ to the Ge atom", "bonds_to_form": ["Ge159–Si11", "Ge160–Ge12"], "bonds_to_break": ["Ge159–Ge160"]}, "outcome": "One saddle was found on the path.", "values": [{"quantity": "barrier", "definition": "The energy of the saddle less that of the path's start.", "eV": {"r²SCAN+rVV10": 0.74, "HSE06-D3(BJ)": 0.76, "rev-vdW-DF2": 0.69, "RPBE": 0.72, "ωB97M-V": 0.93}, "agreement": "The slab's 4 methods with dispersion span 0.24 eV, or 32% of r²SCAN+rVV10's value.", "zero_point_term_to_add_eV": {"r²SCAN+rVV10": -0.06}}, {"quantity": "saddle's energy from the gas", "definition": "The energy of the saddle less that of the reactants apart. It's negative where the saddle lies below the gas's level.", "eV": {"r²SCAN+rVV10": 0.19, "HSE06-D3(BJ)": 0.05, "rev-vdW-DF2": 0.18, "RPBE": 0.77, "ωB97M-V": 0.29}, "agreement": "The slab's 4 methods with dispersion agree on the sign, and span 0.24 eV, or 126% of r²SCAN+rVV10's value. RPBE, without dispersion, has the same sign as r²SCAN+rVV10.", "zero_point_term_to_add_eV": {"r²SCAN+rVV10": -0.04}}, {"quantity": "reverse barrier, with further reactions", "definition": "The energy of the saddle less that of the path's end. It isn't that of the equation as written, since other bonds have changed too (in the path's end, Si11–H165 formed).", "eV": {"r²SCAN+rVV10": 1.28, "HSE06-D3(BJ)": 1.34, "rev-vdW-DF2": 1.2, "RPBE": 1.05, "ωB97M-V": 1.53}, "agreement": "The slab's 4 methods with dispersion span 0.33 eV, or 26% of r²SCAN+rVV10's value.", "zero_point_term_to_add_eV": {"r²SCAN+rVV10": -0.03}}, {"quantity": "largest rise", "definition": "Each method's own largest rise from one state to a later one, between the reactants and the products, among the states that it calculated. In r²SCAN+rVV10 it's from the path's start to the saddle.", "eV": {"r²SCAN+rVV10": 0.74, "HSE06-D3(BJ)": 0.76, "rev-vdW-DF2": 0.69, "RPBE": 0.77, "ωB97M-V": 0.93}, "agreement": "The slab's 4 methods with dispersion span 0.24 eV, or 32% of r²SCAN+rVV10's value.", "zero_point_term_to_add_eV": {"r²SCAN+rVV10": -0.06}}, {"quantity": "adsorption energy", "definition": "The energy of the path's start less that of the reactants apart. It's negative where the gas binds, before it reacts. Only places near the reacting sites were searched.", "eV": {"r²SCAN+rVV10": -0.55, "HSE06-D3(BJ)": -0.7, "rev-vdW-DF2": -0.51, "RPBE": 0.05, "ωB97M-V": -0.64}, "agreement": "The slab's 4 methods with dispersion agree on the sign, and span 0.19 eV, or 35% of r²SCAN+rVV10's value. RPBE, without dispersion, has the opposite sign to r²SCAN+rVV10.", "zero_point_term_to_add_eV": {"r²SCAN+rVV10": 0.02}}, {"quantity": "reaction energy, with further reactions", "definition": "The energy of the path's end less that of the reactants apart. It's negative where the step releases energy. The product is the minimum in which this path ends, and may not be the lowest. It isn't that of the equation as written, since other bonds have changed too (in the path's end, Si11–H165 formed).", "eV": {"r²SCAN+rVV10": -1.09, "HSE06-D3(BJ)": -1.28, "rev-vdW-DF2": -1.02, "RPBE": -0.28, "ωB97M-V": -1.24}, "agreement": "The slab's 4 methods with dispersion agree on the sign, and span 0.26 eV, or 24% of r²SCAN+rVV10's value. RPBE, without dispersion, has the same sign as r²SCAN+rVV10.", "zero_point_term_to_add_eV": {"r²SCAN+rVV10": -0.02}}, {"quantity": "reaction energy to the lowest product found", "definition": "The same equation's energy, to the lowest product of a separate search over sites and conformers, which a learned potential proposed and DFT relaxed. No path to that product was calculated. This case's series take this value. Its route or site, before it relaxed: GeH₃ goes to the Ge atom and GeH₃ to the Si atom. In it Si11 is bonded to Si27, Si23, Ge160 and Ge12; Ge12 is bonded to Si24, Si28, Ge159 and Si11; Ge159 is bonded to H165, H166, H164 and Ge12; Ge160 is bonded to H162, H161, H163 and Si11.", "eV": {"r²SCAN+rVV10": -2.43, "HSE06-D3(BJ)": -2.64, "rev-vdW-DF2": -2.17, "RPBE": -1.54, "ωB97M-V": -2.57}, "agreement": "The slab's 4 methods with dispersion agree on the sign, and span 0.47 eV, or 19% of r²SCAN+rVV10's value. RPBE, without dispersion, has the same sign as r²SCAN+rVV10."}], "rate_constants": {"about": "log₁₀ of rates in s⁻¹ over one saddle at one site, by harmonic transition-state theory. Each takes its method's energies, and r²SCAN+rVV10's quantum vibrations of the atoms that the zero-point terms cover, with those under 50 cm⁻¹ raised to that. The spread is that of the methods with dispersion. It isn't the whole error, since tunnelling, other paths, anharmonic motion and the other atoms' entropy are left out. None is given where a barrier is too low for the theory, or from a molecule that the method binds by under 3kT. They haven't been checked against measurements, and aren't rates of growth or etching.", "tables": [{"of": "From the gas over the saddle. It's for a free site and an ideal gas at 1 Torr, and holds while adsorbed molecules mostly desorb again. None is given where they would mostly fill the site.", "rates": [{"celsius": 400, "log10_per_second": {"r²SCAN+rVV10": 0.1, "HSE06-D3(BJ)": 1.1, "rev-vdW-DF2": 0.1, "RPBE": -4.3, "ωB97M-V": -0.7}, "spread_in_decades": 1.8}, {"celsius": 600, "log10_per_second": {"r²SCAN+rVV10": 0.5, "HSE06-D3(BJ)": 1.3, "rev-vdW-DF2": 0.5, "RPBE": -2.9, "ωB97M-V": -0.1}, "spread_in_decades": 1.4}, {"celsius": 800, "log10_per_second": {"r²SCAN+rVV10": 0.8, "HSE06-D3(BJ)": 1.5, "rev-vdW-DF2": 0.9, "RPBE": -1.9, "ωB97M-V": 0.4}, "spread_in_decades": 1.1}, {"celsius": 1000, "log10_per_second": {"r²SCAN+rVV10": 1.1, "HSE06-D3(BJ)": 1.6, "rev-vdW-DF2": 1.1, "RPBE": -1.2, "ωB97M-V": 0.7}, "spread_in_decades": 0.9}]}, {"of": "From the path's start over the saddle. The molecule can desorb instead, so this doesn't rank gases by how readily they react.", "rates": [{"celsius": 400, "log10_per_second": {"r²SCAN+rVV10": 7.4, "HSE06-D3(BJ)": 7.3, "rev-vdW-DF2": 7.8, "RPBE": null, "ωB97M-V": 6.0}, "spread_in_decades": 1.8}, {"celsius": 600, "log10_per_second": {"r²SCAN+rVV10": 8.6, "HSE06-D3(BJ)": 8.5, "rev-vdW-DF2": 8.9, "RPBE": null, "ωB97M-V": 7.5}, "spread_in_decades": 1.4}, {"celsius": 800, "log10_per_second": {"r²SCAN+rVV10": 9.3, "HSE06-D3(BJ)": 9.3, "rev-vdW-DF2": 9.6, "RPBE": null, "ωB97M-V": 8.5}, "spread_in_decades": 1.1}, {"celsius": 1000, "log10_per_second": {"r²SCAN+rVV10": 9.9, "HSE06-D3(BJ)": 9.8, "rev-vdW-DF2": 10.1, "RPBE": null, "ωB97M-V": 9.1}, "spread_in_decades": 1.0}]}]}, "notes": ["HSE06-D3(BJ)'s values are less sure, since the program warned of the surface before the step (dispersion reference change)."], "states": {"about": "All of these are r²SCAN+rVV10's, unless a key names another method. An atom's number is its place in the cell, and a bonded neighbour is any atom within about 1.3 times the sum of the covalent radii, which at a saddle can be a mere contact. Energies count from the surface before the step, with any arriving gas far away. An imaginary wavenumber is from DFT's curvature along a direction that the optimiser's model gave, so its size is a lower limit. Stiff vibrations are the harmonic ones above 1300 cm⁻¹, of the atoms around the reacting bonds alone. Bader's charges are left out where their basins were doubtful, and on a slab with covalent bonds between like atoms, where their signs can mislead. Löwdin's are on another scale, and are too positive by the electrons that their orbitals miss, as their mean shows. A slab's gap and edges are those of the whole thin slab at its k-points, surface states and underside included, so they aren't the material's own. Those points omit Γ, so they can overstate even the slab's gap, and serve only to compare states. Where a molecule has no bound empty level, its LUMO is a state of its box. The dipole is the whole cell's, and is positive where its positive end is on top.", "in_order": [{"state": "the surface before the step", "is": "a minimum", "bonded_neighbours_Å": {"Si11": "Si23 2.33, Si27 2.33, Ge12 2.40", "Ge12": "Si11 2.40, Si24 2.46, Si28 2.46"}, "loewdin_charges_e": {"Si11": 0.26, "Ge12": -0.19, "mean of all atoms": 0.04}, "gap_eV": {"r²SCAN+rVV10": 1.22, "HSE06-D3(BJ)": 1.63}, "band_edges_from_the_vacuum_eV": {"r²SCAN+rVV10": {"highest_filled": -5.27, "lowest_empty": -4.05}, "HSE06-D3(BJ)": {"highest_filled": -5.46, "lowest_empty": -3.83}}, "dipole_e_Å": 0.15}, {"state": "the arriving gas", "is": "a molecule of Ge₂H₆", "lengths_Å": {"Ge159–Ge160": 2.4}, "stiff_vibrations_per_cm": [2136, 2141, 2145, 2146, 2155, 2156], "bonded_neighbours_Å": {"Ge159": "H166 1.52, H165 1.52, H164 1.52, Ge160 2.40", "Ge160": "H162 1.52, H163 1.52, H161 1.52, Ge159 2.40"}, "loewdin_charges_e": {"Ge159": 0.28, "Ge160": 0.28, "mean of all atoms": 0.04}, "homo_lumo_gap_eV": {"r²SCAN+rVV10": 6.99, "HSE06-D3(BJ)": 7.16}}, {"state": "the path's start", "is": "a minimum", "energy_eV": -0.55, "lengths_Å": {"Ge159–Si11": 3.06, "Ge160–Ge12": 3.92, "Ge159–Ge160": 2.41}, "stiff_vibrations_per_cm": [1702, 2111, 2138, 2171, 2179, 2194], "bonded_neighbours_Å": {"Si11": "H165 1.77, Si23 2.35, Si27 2.35, Ge12 2.46", "Ge12": "Si24 2.46, Si28 2.46, Si11 2.46", "Ge159": "H166 1.52, H164 1.53, H165 1.62, Ge160 2.41", "Ge160": "H161 1.52, H163 1.52, H162 1.52, Ge159 2.41"}, "loewdin_charges_e": {"Si11": 0.24, "Ge12": -0.27, "Ge159": 0.39, "Ge160": 0.31, "mean of all atoms": 0.04}, "gap_eV": {"r²SCAN+rVV10": 1.6, "HSE06-D3(BJ)": 2.03}, "dipole_e_Å": 0.66, "other_bonds_since_the_reactants": "Si11–H165 formed"}, {"state": "the saddle", "is": "a saddle", "energy_eV": 0.19, "lengths_Å": {"Ge159–Si11": 2.94, "Ge160–Ge12": 2.75, "Ge159–Ge160": 2.65}, "angles_deg": {"Ge160–Ge159–Si11": 96, "Ge159–Ge160–Ge12": 78}, "imaginary_wavenumber_per_cm": 222, "stiff_vibrations_per_cm": [1647, 1941, 1958, 2012, 2025, 2122], "bonded_neighbours_Å": {"Si11": "H165 1.62, Si27 2.34, Si23 2.34, Ge12 2.44, Ge159 2.94", "Ge12": "Si28 2.42, Si24 2.43, Si11 2.44, Ge160 2.75", "Ge159": "H166 1.55, H164 1.56, H165 1.74, Ge160 2.65, Si11 2.94", "Ge160": "H163 1.53, H161 1.54, H162 1.55, Ge159 2.65, Ge12 2.75"}, "loewdin_charges_e": {"Si11": 0.22, "Ge12": -0.16, "Ge159": 0.28, "Ge160": 0.3, "mean of all atoms": 0.04}, "gap_eV": {"r²SCAN+rVV10": 1.49, "HSE06-D3(BJ)": 1.89}, "dipole_e_Å": 0.25, "other_bonds_since_the_reactants": "Si11–H165 formed"}, {"state": "the path's end", "is": "a minimum", "energy_eV": -1.09, "lengths_Å": {"Ge159–Si11": 2.85, "Ge160–Ge12": 2.41, "Ge159–Ge160": 4.3}, "stiff_vibrations_per_cm": [1501, 1880, 1892, 2122, 2137, 2148], "bonded_neighbours_Å": {"Si11": "H165 1.65, Si23 2.35, Si27 2.36, Ge12 2.44, Ge159 2.85", "Ge12": "Si28 2.40, Si24 2.40, Si11 2.44, Ge160 2.41", "Ge159": "H164 1.58, H166 1.59, H165 1.71, Si11 2.85", "Ge160": "H163 1.52, H162 1.53, H161 1.53, Ge12 2.41"}, "loewdin_charges_e": {"Si11": 0.27, "Ge12": -0.07, "Ge159": 0.07, "Ge160": 0.28, "mean of all atoms": 0.04}, "gap_eV": {"r²SCAN+rVV10": 1.98, "HSE06-D3(BJ)": 2.43}, "dipole_e_Å": 0.11, "other_bonds_since_the_reactants": "Si11–H165 formed"}]}, "structures": {"about": "Positions in Å of the reacting groups and the atoms that hold them, with the vacuum along +z. The slab is periodic in its plane, so two bonded atoms may be printed a cell apart. The minima and saddles are r²SCAN+rVV10's.", "the path's start": "Si11 8.65 7.69 14.72; Ge12 11.03 7.69 15.39; Si23 7.79 5.74 13.75; Si24 11.42 5.83 13.82; Si27 7.80 9.64 13.74; Si28 11.42 9.54 13.81; Ge159 8.05 7.34 17.71; Ge160 9.44 9.02 18.72; H161 9.78 10.07 17.68; H162 8.65 9.64 19.86; H163 10.69 8.34 19.25; H164 6.62 7.22 18.25; H165 7.71 7.84 16.21; H166 8.66 5.96 17.52", "the saddle": "Si11 8.49 7.70 14.81; Ge12 10.91 7.69 15.19; Si23 7.78 5.72 13.77; Si24 11.43 5.77 13.79; Si27 7.79 9.66 13.74; Si28 11.43 9.59 13.78; Ge159 8.66 7.53 17.73; Ge160 11.23 8.16 17.88; H161 12.35 9.11 17.40; H162 10.85 8.85 19.22; H163 11.80 6.79 18.25; H164 7.41 7.96 18.56; H165 7.79 7.86 16.26; H166 8.51 5.99 17.60", "the path's end": "Si11 8.40 7.68 14.95; Ge12 10.84 7.70 15.04; Si23 7.79 5.74 13.77; Si24 11.42 5.75 13.77; Si27 7.79 9.62 13.75; Si28 11.43 9.63 13.75; Ge159 7.41 7.08 17.55; Ge160 11.64 7.78 17.31; H161 13.10 8.24 17.31; H162 10.82 8.78 18.12; H163 11.55 6.41 17.97; H164 6.39 6.41 16.55; H165 7.86 8.26 16.40; H166 8.62 6.17 17.07"}, "notes_on_the_results": {"doubts": ["At the path's end one of a fragment's own H atoms bridges to its site. The equation's product has no such bridge, and the way on to it wasn't calculated.", "By the path's end, Si11–H165 formed too. The equation doesn't show that, and the energies include it.", "Another proposed path, which might be lower, came to nothing in DFT. It reacted in another way first."]}, "run_times": ["relaxations with the learned potential PET-MAD and D3(BJ) (158 atoms): 25 s on 8 vCPUs (Intel Xeon).", "r²SCAN+rVV10 relaxation in our DFT code, with the learned potential PET-MAD choosing the steps, 7 runs (158 to 166 atoms): 40 to 134 s each on 16 vCPUs (AMD EPYC, Intel Xeon).", "r²SCAN+rVV10 single point in our DFT code, with a search for lower electronic states, 10 runs (158 to 166 atoms): 86 to 135 s each on 16 vCPUs (AMD EPYC).", "search for the step's paths with the learned potential PET-MAD and D3(BJ) (166 atoms): 2,465 s on 16 vCPUs (AMD EPYC).", "r²SCAN+rVV10 relaxation of a molecule in our DFT code, with the learned potential PET-MAD choosing the steps (8 atoms): 21 s on 8 vCPUs (AMD EPYC).", "r²SCAN+rVV10 single point of a molecule in our DFT code, with a search for lower electronic states (8 atoms): 20 s on 8 vCPUs (AMD EPYC).", "r²SCAN+rVV10 search for saddles and their ends in our DFT code, with the learned potential PET-MAD choosing the steps (166 atoms): 2,148 s on 16 vCPUs (AMD EPYC).", "rev-vdW-DF2 single point of a molecule in our DFT code, with a search for lower electronic states (8 atoms): 14 s on 8 vCPUs (AMD EPYC).", "RPBE single point of a molecule in our DFT code, with a search for lower electronic states (8 atoms): 6 s on 8 vCPUs (AMD EPYC).", "HSE06-D3(BJ) single point of a molecule in our DFT code, with a search for lower electronic states (8 atoms): 18 s on 8 vCPUs (AMD EPYC).", "ωB97M-V single point of a molecule in our DFT code, with a search for lower electronic states (8 atoms): 39 s on 8 vCPUs (AMD EPYC).", "rev-vdW-DF2 single point in our DFT code, with a search for lower electronic states, 2 runs (158 to 166 atoms): 63 to 85 s each on 16 vCPUs (AMD EPYC).", "RPBE single point in our DFT code, with a search for lower electronic states, 2 runs (158 to 166 atoms): 62 to 65 s each on 16 vCPUs (AMD EPYC).", "HSE06-D3(BJ) single point in our DFT code, with a search for lower electronic states, 2 runs (158 to 166 atoms): 21 to 22 s each on one H200.", "ωB97M-V single point in our DFT code, with a search for lower electronic states, 2 runs (158 to 166 atoms): 74 to 79 s each on one H200.", "rev-vdW-DF2 single points on 3 structures in our DFT code, with a search for lower electronic states (166 atoms): 217 s on 16 vCPUs (AMD EPYC).", "RPBE single points on 3 structures in our DFT code, with a search for lower electronic states (166 atoms): 150 s on 16 vCPUs (AMD EPYC).", "HSE06-D3(BJ) single points on 3 structures in our DFT code, with a search for lower electronic states (166 atoms): 60 s on one H200.", "ωB97M-V single points on 3 structures in our DFT code, with a search for lower electronic states (166 atoms): 229 s on one H200.", "r²SCAN+rVV10 force constants by finite differences in our DFT code, 4 runs (158 to 166 atoms): 364 to 924 s each on 16 vCPUs (AMD EPYC).", "r²SCAN+rVV10 force constants by finite differences in our DFT code (8 atoms): 106 s on 8 vCPUs (AMD EPYC).", "search for the lowest product with the learned potential PET-MAD and D3(BJ) (166 atoms): 399 s on 16 vCPUs (Intel Xeon)."]}